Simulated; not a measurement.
{"formula": "Y4Fe3C5", "space_group": "C2/m", "property": "altermagnetism and spin splitting", "method": {"name": "r²SCAN", "program": "dft", "known_error": "Its classing of a given order agreed with a second analysis for all 137 antiferromagnets in our tests, so it is as sure as the calculated order and structure."}, "notes": ["The remaining notes are on the crystal's structure and ground state.", "r²SCAN puts the magnetic metals Cr, Fe and Co too low in energy beside many of their compounds, so one that has been made can seem unstable, most of all where that element is among its competing phases.", "r²SCAN can give a metal moments that are too large, or that the real one lacks, and can choose the wrong order."], "values": {"is_altermagnet": false, "largest_spin_moment_within_a_sphere_μB": 2.12}, "structure": {"cell": {"a": 11.281, "b": 3.723, "c": 9.527, "beta": 114.4}, "sites": [["Y", "4i", 0.1076, 0, 0.4027], ["Y", "4i", 0.2549, 0, 0.8303], ["Fe", "2a", 0, 0, 0], ["Fe", "4i", 0.4559, 0, 0.1671], ["C", "2b", 0, 0.5, 0], ["C", "4i", 0.3131, 0, 0.3874], ["C", "4i", 0.3969, 0, 0.3186]], "relaxed_in": "r²SCAN", "starting_structure": "a calculated one from the Alexandria database"}, "ground_state": {"method": "r²SCAN", "program": "dft", "energy_above_hull_meV_per_atom": 95, "magnetic_order": "antiferromagnetic"}, "notes_on_the_results": {"notes": ["In the calculated order, spins are parallel out to 3.72 Å, and opposed in all of the Fe1–Fe2 pairs at 4.71 Å and in all of the Fe2–Fe2 pairs at 4.79 Å. An element's sites are numbered as they come in the structure. The real crystal's pattern can be another.", "It isn't an altermagnet, since a translation takes one spin's atoms to the other's, which makes the two spins' bands the same at every k-point. None of the orders that were searched is one."]}}